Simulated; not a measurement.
{"formula": "Sr7Zr(BO3)6", "space_group": "R-3", "property": "surface energy and band edges", "of": {"face": "(3 1 -4 2)", "termination": "2 O, with O at 0.10 Å beneath it as cut"}, "method": {"name": "r²SCAN on a slab, with HSE06 for the band edges that are marked so", "program": "dft", "known_error": "In our tests on ten faces, ionisation energies were on average 0.4 eV off in HSE06 and 0.8 in r²SCAN, and up to 1.1 and 1.7 too low (MgO), and seven faces' affinities 0.3 and 0.4 eV off on average, and up to 0.9 and 1.2; the surface energy is untested."}, "notes": ["The band edges are the crystal's own, and leave out the face's states in the gap.", "The cut breaks 16.6 Sr–O (2.48 to 2.93 Å), 2.4 B–O (1.36 Å) and 1.2 Zr–O (2.08 Å) bonds per nm², for the two new faces together.", "The slab is bare and stoichiometric. A learned potential (PET-OMat) chose its cut and starting positions, from which r²SCAN relaxed it, with its middle held. A reconstruction may have been missed.", "The remaining notes are on the crystal's structure and ground state.", "The gap in r²SCAN is typically 20 to 30% too narrow, by our tests."], "caution": "Some of these results are doubtful; see the notes after them.", "values": {"surface_energy_J_per_m2": 1.22, "ionisation_energy_eV": 5.84, "electron_affinity_eV": 1.16, "ionisation_energy_hse06_eV": 6.65, "electron_affinity_hse06_eV": 0.78, "gap_at_face_eV": 3.07, "filled_surface_states_above_valence_top_eV": 1.31, "empty_surface_states_below_conduction_bottom_eV": 0.3, "tensile_surface_stress_averaged_over_directions_N_per_m": 0.7, "outer_atoms_move_out_from_slab_middle_A": {"O": -0.52}}, "structure": {"cell": {"a": 12.511, "c": 9.448}, "sites": [["Sr", "3a", 0, 0, 0], ["Sr", "18f", 0.0415, 0.4618, 0.3177], ["Zr", "3b", 0, 0, 0.5], ["B", "18f", 0.055, 0.1997, 0.2426], ["O", "18f", 0.0093, 0.7441, 0.7973], ["O", "18f", 0.0423, 0.1575, 0.3837], ["O", "18f", 0.0501, 0.8678, 0.1564]], "relaxed_in": "r²SCAN", "starting_structure": "a calculated one from the Materials Cloud three-dimensional crystals database, as copied in the data set Massive Atomic Diversity", "slab": {"atoms": 224, "thickness_A": 17.7, "surface_cell": {"a": 7.88, "b": 21.37, "gamma": 89.1}}}, "ground_state": {"method": "r²SCAN", "program": "dft", "energy_above_hull_meV_per_atom": 0, "magnetic_order": "none"}, "notes_on_the_results": {"notes": ["Relaxing forms new B–O bonds of 1.44 Å in place of severed ones.", "It moves B atoms by up to 1.3 Å, so the values are of a face that has rearranged, and may no longer end as it was cut.", "The lowest of the face's empty states lies only 1.46 eV under the vacuum level, and so may reach well outside the face.", "The face's states suggest that broken B–O bonds are left dangling, and a face that rebonds can have a far lower energy and other band edges."]}, "run_times": {"this_property": ["The learned potential PET-OMat, first guess at the structure, which DFT may not use (32 atoms): 11 s on 4 vCPUs (Intel Xeon).", "The learned potential PET-OMat, screening and relaxations of candidate slabs, 5 runs: from 13 s (at most 128 atoms) to 27 min (at most 128 atoms, 12 faces) on 16 vCPUs, summing to 49 min.", "r²SCAN relaxation in a fixed cell, 6 runs (cell with vacuum): from 1.8 min (64 atoms, 9 k-points, 7 steps) to 5.1 min (160 atoms, 3 k-points, 8 steps) on 16 vCPUs (Intel Xeon), summing to 21 min.", "r²SCAN single point, 11 runs: from 21 s (64 atoms, 4 k-points, cell with vacuum) to 4.2 min (192 atoms, 6 k-points, cell with vacuum) on 16 vCPUs (Intel Xeon), summing to 17 min.", "r²SCAN single point, 2 runs (32 atoms): 30 s (30 k-points) and 55 s (36 k-points) on 4 vCPUs (Intel Xeon).", "r²SCAN single point with band energies, 3 runs (cell with vacuum): from 3.1 min (96 atoms, 9 k-points, bands at 20 k-points) to 8.3 min (192 atoms, 6 k-points, bands at 14 k-points) on 16 vCPUs (Intel Xeon), summing to 18 min.", "r²SCAN single point with band energies (32 atoms, 3×3×3 k-mesh, bands at 1 k-point): 23 s on 4 vCPUs (Intel Xeon).", "HSE06 single point with band energies (32 atoms, 3×3×3 k-mesh, bands at 1 k-point): 27 s on 16 vCPUs (AMD EPYC).", "HSE06 single point, 3 runs (cell with vacuum): from 94 s (64 atoms, 4 k-points) to 8.4 min (160 atoms, 2 k-points) on 16 vCPUs (Intel Xeon), summing to 13 min.", "Together these used 31 vCPU-hours.", "These runs were for 3 cuts of its faces together."]}}